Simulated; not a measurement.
{"formula": "SiC", "space_group": "F-43m", "property": "a dopant's or impurity's charge states, levels and formation energy", "of": {"defect": "Ru on C's site"}, "series": ["Guests on C's site in SiC (F-43m)", "Ru on C's site in different crystals"], "results": {"r²SCAN": {"method": {"name": "r²SCAN supercell at one k-point, searched from several starting structures in PBEsol, corrected for its size, and set against HSE06's band edges, with the energies of the states that are stable or nearly so from a larger supercell of 144 atoms", "program": "VASP 6.6.1 for the supercells and the alignment of the band edges, and our DFT code for the host's permittivities, gap in HSE06 and competing phases, with our own scripts for the search, the relaxations and the size correction", "known_error": "As it's run here, against 33 measured levels of 4d and 5d metals on a site (21 in Si or Ge), this method was 0.18 eV off on average, or 14% of the gap (35% at worst), and mostly too high, where guessing mid-gap is 26% off. Any that it didn't find in the gap (5) count as at its edge. That passed our mark. The tests of the method as it's run here weren't blind: the calculation, and our rules for which values count, were refined after results on those cases had been seen, though nothing was fitted to them. Formation energies were checked only for 8 interstitial 3d metals in Si, and were 0.43 eV (16%) from measured ones on average, and mostly too low.", "formation_energies": "They are VASP's, all lowered by 0.19 eV, which is our DFT code's difference from it on single points at a charge of 0, each with its own elements. That is because VASP's PAW files here are lighter."}, "values": {"host_band_gap_in_HSE06_eV": 2.23, "stable_charges": [2, 0], "further_charges_may_be_stable": true, "transition_levels": [{"charges": "+2/0", "above_valence_band_eV": 0.76, "below_conduction_band_eV": 1.47}], "formation_energy_with_fermi_level_at_valence_band_top_eV": {"+3": 4.6, "+2": 4.29, "+1": 5.05, "0": 5.8, "-1": 8.57}, "formation_energy_with_fermi_level_in_mid_gap_eV": 5.8, "growth_for_these_energies": {"favours_the_defect": "most", "chemical_potentials_from_elements_at_0_K_eV": {"Ru": -0.84, "C": -0.11}, "in_equilibrium_with": ["solid RuSi from the Materials Project"]}, "unpaired_electrons": {"+2": 2, "0": 0}, "capture_of_a_carrier": {"charge_before": 2, "captures": "electron", "zero_phonon_line_eV": 1.46, "relaxation_energy_eV": 0.39, "mean_phonon_energy_meV": 66, "huang_rhys_factor": 5.8, "classical_barrier_to_nonradiative_capture_eV": 0.76, "emission_peak_if_radiative_eV": 1.08, "emission_width_at_300_K_eV": 0.41}}, "bader_charges": {"method": "Bader's partition of r²SCAN's density in our DFT code, on VASP's structures and spins, in units of e. They are usually much smaller than formal charges.", "by_the_cell's_charge": {"+2": {"guest": -1.06, "atom_that_it_replaces": -2.89, "nearest_neighbours": [{"element": "Si", "count": 3, "mean_charge": 2.7, "in_the_perfect_crystal": 2.89}, {"element": "C", "count": 3, "mean_charge": -2.72, "in_the_perfect_crystal": -2.89}]}, "0": {"guest": -2.25, "atom_that_it_replaces": -2.89, "nearest_neighbours": [{"element": "Si", "count": 4, "mean_charge": 2.68, "in_the_perfect_crystal": 2.89}]}}}, "second_code": {"method": "Our DFT code repeated the stable states in r²SCAN as single points on VASP's structures and spins, with its own PAW files and its own energies of the elements. It then searched each for a lower electronic state, with the spin free and the atoms held. The structures, the band edges, any change in a larger supercell and any hydrogen-like estimate are taken from the first calculation, so those aren't checked.", "levels_above_valence_band": {"(+2/0)": {"VASP_eV": 0.76, "dft_eV": 0.74, "difference_as_percent_of_the_gap": -0.8}}, "formation_energy_from_the_elements_in_mid_gap": {"VASP_eV": 5.26, "dft_eV": 5.07, "difference_as_percent": -3.5}, "search_by_charge": {"+2": "It found no state more than 0.05 eV lower.", "0": "It found no state more than 0.05 eV lower."}}}, "HSE06": {"method": {"name": "HSE06 supercell at one k-point, with the atoms relaxed from where r²SCAN left them after a search in PBEsol, and corrected for its size, with r²SCAN's changes of energy in a larger supercell of 144 atoms", "program": "Our DFT code, after the semilocal runs in VASP 6.6.1, with our own scripts for the search, the relaxations and the size correction", "known_error": "As it's run here, against 33 measured levels of 4d and 5d metals on a site (21 in Si or Ge), this method was 0.12 eV off on average, or 10% of the gap (32% at worst), and mostly too high, where guessing mid-gap is 26% off. Any that it didn't find in the gap (6) count as at its edge. That passed our mark. The tests of the method as it's run here weren't blind: the calculation, and our rules for which values count, were refined after results on those cases had been seen, though nothing was fitted to them."}, "values": {"host_band_gap_eV": 2.23, "stable_charges": [2, 1, 0], "transition_levels": [{"charges": "+2/+1", "above_valence_band_eV": 0.57, "below_conduction_band_eV": 1.66}, {"charges": "+1/0", "above_valence_band_eV": 0.87, "below_conduction_band_eV": 1.35}], "capture_of_a_carrier": {"charge_before": 1, "captures": "electron", "zero_phonon_line_eV": 1.35, "relaxation_energy_eV": 0.88, "mean_phonon_energy_meV": null, "huang_rhys_factor": null, "classical_barrier_to_nonradiative_capture_eV": null, "emission_peak_if_radiative_eV": null, "emission_width_at_300_K_eV": null}}}, "DD-RSH-CAM": {"method": {"name": "DD-RSH-CAM supercell at one k-point, with the atoms relaxed from where r²SCAN left them after a search in PBEsol, and corrected for its size, with r²SCAN's changes of energy in a larger supercell of 144 atoms", "program": "Our DFT code, after the semilocal runs in VASP 6.6.1, with our own scripts for the search, the relaxations and the size correction", "known_error": "As it's run here, against 31 measured levels of 4d and 5d metals on a site (21 in Si or Ge), this method was 0.17 eV off on average, or 13% of the gap (32% at worst), and mostly too high, where guessing mid-gap is 25% off. Any that it didn't find in the gap (6) count as at its edge. That passed our mark. It gave no value for 2 more. The tests of the method as it's run here weren't blind: the calculation, and our rules for which values count, were refined after results on those cases had been seen, though nothing was fitted to them."}, "values": {"host_band_gap_eV": 2.44, "stable_charges": [2, 1, 0], "transition_levels": [{"charges": "+2/+1", "above_valence_band_eV": 0.82, "below_conduction_band_eV": 1.62}, {"charges": "+1/0", "above_valence_band_eV": 0.95, "below_conduction_band_eV": 1.49}], "capture_of_a_carrier": {"charge_before": 1, "captures": "electron", "zero_phonon_line_eV": 1.49, "relaxation_energy_eV": 1.03, "mean_phonon_energy_meV": null, "huang_rhys_factor": null, "classical_barrier_to_nonradiative_capture_eV": null, "emission_peak_if_radiative_eV": null, "emission_width_at_300_K_eV": null}}}}, "agreement": "The functionals r²SCAN, HSE06 and DD-RSH-CAM agree that this defect can turn positive (a donor level), but not on its charges: in r²SCAN it is stable at a charge of +2 and 0; in HSE06 and DD-RSH-CAM at +2, +1 and 0. A level counts here however deep it is, and needn't dope the crystal. Further charges may be stable in r²SCAN. Of the levels that can be compared, (+2/+1) differs most: HSE06 and DD-RSH-CAM put it 26% and 34% of the way up their gaps, and differ by 8% of the gap. These results aren't independent: the hybrids start from r²SCAN's structures and spins, or from each other's, and try no other charge, and r²SCAN takes HSE06's band edges.", "formation_energy_from_the_elements_in_mid_gap": {"about": "The guest comes from its element at 0 K, and any atom that it replaces returns to its own, so no compound limits their chemical potentials. The Fermi level is in the middle of HSE06's gap, and each method has its own lowest charge there. The elements have r²SCAN's structures and magnetic orders in each method, but for weak moments and moves worth under 0.05 eV, and any change that r²SCAN found in a larger supercell is added in each. Unless it's noted otherwise, the r²SCAN and rev-vdW-DF2 values are VASP's, shifted by our DFT code's difference from it on single points in r²SCAN. The HSE06 value comes from the same code and supercells as its levels, with no dispersion forces. The rev-vdW-DF2 value comes from single points in VASP on r²SCAN's structures and spins, at each charge within 0.5 eV of the lowest in r²SCAN. HSE06's and rev-vdW-DF2's formation energies haven't been checked against measurements. HSE06's value rests on elemental Ru, and a hybrid is poorly suited to a metal with partly filled d bands.", "r²SCAN": {"program": "VASP, shifted towards our DFT code", "charge": 0, "energy_eV": 5.07}, "HSE06": {"program": "our DFT code", "charge": 0, "energy_eV": 4.78, "by_charge_with_fermi_level_at_valence_band_top_eV": {"+2": 3.34, "+1": 3.91, "0": 4.78}}, "rev-vdW-DF2": {"program": "VASP, shifted towards our DFT code", "charge": 0, "energy_eV": 4.99}, "agreement": {"on_the_sign": "they agree", "spread_eV": 0.29, "spread_as_percent_of_the_mean_size": 6}}, "explaining_quantities": {"about": "These are for the first supercell, and the charges that came out stable, except those whose energy is only an estimate. Each functional relaxes from the last one's structure, and stops once it's predicted to gain under 8 meV more (16 in r²SCAN, after its first step), so distances may be a few hundredths of an Å off its own minimum, or still the last one's. One k-point can split bonds that should be equal, by as much as 6% for a soft centre in a narrow gap, and so a splitting of that size doesn't show a real distortion. A guest's move off its site may be false too. Orbitals are Kohn–Sham ones at the supercell's one k-point, which misses the band edges, and count from that functional's own valence-band top with no correction for the cell's charge, so they aren't transition levels. The nearest atoms needn't all be bonded.", "host_band_edges_on_r²SCAN's_structure_with_the_mean_potentials_aligned": {"r²SCAN": {"valence_band_top_eV": 0.0, "conduction_band_bottom_eV": 1.72}, "HSE06": {"valence_band_top_eV": -0.49, "conduction_band_bottom_eV": 1.74}}, "host_static_permittivity_in_r²SCAN_principal_values": [9.9, 9.9, 9.9], "r²SCAN": {"moments_and_shares": "within VASP's atomic spheres", "nearest_atoms_of_the_replaced_atom_Å": {"Si": [1.89, 1.89, 1.89, 1.89]}, "by_charge": {"+2": {"nearest_atoms_Å": {"Si": [2.19, 2.19, 2.2, 2.69], "C": [2.38, 2.38, 2.39]}, "guest_off_its_site_Å": 0.91, "largest_move_of_a_host_atom_Å": 0.4, "the_cell's_moment_μB": 2, "moment_on_the_guest_μB": 1.31, "highest_filled_orbital": {"eV": -0.11, "percent_on_the_guest": 38}, "lowest_empty_orbital": {"eV": 0.97, "percent_on_the_guest": 72}}, "0": {"no_atom_moved_in_this_functional": true, "nearest_atoms_Å": {"Si": [2.17, 2.17, 2.17, 2.18]}, "guest_off_its_site_Å": 0.01, "largest_move_of_a_host_atom_Å": 0.29, "the_cell's_moment_μB": 0, "highest_filled_orbital": {"eV": 0.18, "percent_on_the_guest": 80}, "lowest_empty_orbital": {"eV": 2.47, "percent_on_the_guest": 24}}}}, "HSE06": {"moments_and_shares": "Hirshfeld's and Voronoi's, in our DFT code", "nearest_atoms_of_the_replaced_atom_Å": {"Si": [1.89, 1.89, 1.89, 1.89]}, "by_charge": {"+2": {"nearest_atoms_Å": {"Si": [2.2, 2.2, 2.21, 2.68], "C": [2.36, 2.36, 2.37]}, "guest_off_its_site_Å": 0.93, "largest_move_of_a_host_atom_Å": 0.41, "the_cell's_moment_μB": 2, "moment_on_the_guest_μB": 1.31, "highest_filled_orbital": {"eV": -0.17, "percent_on_the_guest": 16}, "lowest_empty_orbital": {"eV": 1.75, "percent_on_the_guest": 49}}, "+1": {"nearest_atoms_Å": {"Si": [2.15, 2.16, 2.19, 2.66], "C": [2.32, 2.32, 2.41]}, "guest_off_its_site_Å": 0.99, "largest_move_of_a_host_atom_Å": 0.41, "the_cell's_moment_μB": 1, "moment_on_the_guest_μB": 0.68, "highest_filled_orbital": {"eV": 0.48, "percent_on_the_guest": 40}, "lowest_empty_orbital": {"eV": 2.18, "percent_on_the_guest": 48}}, "0": {"nearest_atoms_Å": {"Si": [2.16, 2.16, 2.16, 2.17]}, "guest_off_its_site_Å": 0.0, "largest_move_of_a_host_atom_Å": 0.28, "the_cell's_moment_μB": 0, "highest_filled_orbital": {"eV": 0.21, "percent_on_the_guest": 16}, "lowest_empty_orbital": {"eV": 3.01, "percent_on_the_guest": 6}}}}, "DD-RSH-CAM": {"moments_and_shares": "Hirshfeld's and Voronoi's, in our DFT code", "nearest_atoms_of_the_replaced_atom_Å": {"Si": [1.89, 1.89, 1.89, 1.89]}, "by_charge": {"+2": {"nearest_atoms_Å": {"Si": [2.2, 2.21, 2.21, 2.66], "C": [2.39, 2.39, 2.4]}, "guest_off_its_site_Å": 0.89, "largest_move_of_a_host_atom_Å": 0.42, "the_cell's_moment_μB": 2, "moment_on_the_guest_μB": 1.42, "highest_filled_orbital": {"eV": -0.25, "percent_on_the_guest": 8}, "lowest_empty_orbital": {"eV": 2.27, "percent_on_the_guest": 47}}, "+1": {"nearest_atoms_Å": {"Si": [2.15, 2.15, 2.19, 2.65], "C": [2.34, 2.34, 2.44]}, "guest_off_its_site_Å": 0.96, "largest_move_of_a_host_atom_Å": 0.41, "the_cell's_moment_μB": 1, "moment_on_the_guest_μB": 0.75, "highest_filled_orbital": {"eV": 0.47, "percent_on_the_guest": 40}, "lowest_empty_orbital": {"eV": 2.63, "percent_on_the_guest": 43}}, "0": {"nearest_atoms_Å": {"Si": [2.15, 2.16, 2.16, 2.16]}, "guest_off_its_site_Å": 0.0, "largest_move_of_a_host_atom_Å": 0.27, "the_cell's_moment_μB": 0, "highest_filled_orbital": {"eV": 0.21, "percent_on_the_guest": 16}, "lowest_empty_orbital": {"eV": 3.26, "percent_on_the_guest": 6}}}}}, "structure": {"host": {"relaxed_in": "r²SCAN", "relaxed_by": "our DFT code", "cell": {"a": 4.357}, "sites": [["Si", "4a", 0, 0, 0], ["C", "4c", 0.25, 0.25, 0.25]], "starting_structure": "a measured one from the Crystallography Open Database"}, "defect_in_r²SCAN": {"supercell_vectors_Å": [[0.0, -4.357, 8.713], [8.713, 0.0, 4.357], [-4.357, 8.713, 0.0]], "the_16_nearest_atoms_from_the_guest_by_charge_Å": {"+2": [["Si", -1.94, 0.72, 0.71], ["Si", 0.72, 0.72, -1.95], ["Si", 0.72, -1.95, 0.71], ["C", 1.65, -0.52, 1.63], ["C", -0.51, 1.66, 1.63], ["C", 1.65, 1.64, -0.53], ["Si", -1.55, -1.55, -1.55], ["Si", 0.57, 0.58, 2.77], ["Si", 2.79, 0.56, 0.55], ["Si", 0.58, 2.79, 0.56], ["C", -0.55, -2.78, 1.71], ["C", -2.79, -0.54, 1.71], ["C", -2.78, 1.72, -0.55], ["C", 1.72, -0.55, -2.78], ["C", -0.54, 1.72, -2.79], ["C", 1.72, -2.79, -0.55]], "0": [["Si", -1.25, 1.25, 1.26], ["Si", 1.26, 1.24, -1.26], ["Si", -1.26, -1.26, -1.25], ["Si", 1.26, -1.26, 1.26], ["C", 0.01, 2.22, 2.23], ["C", 2.24, 2.21, 0.0], ["C", -0.01, 2.22, -2.23], ["C", 2.23, -0.02, -2.23], ["C", -2.23, 2.23, 0.0], ["C", 0.0, -2.24, -2.22], ["C", -2.23, -0.01, 2.24], ["C", -2.24, 0.0, -2.23], ["C", -2.23, -2.23, 0.01], ["C", 2.24, 0.0, 2.23], ["C", -0.01, -2.24, 2.24], ["C", 2.23, -2.25, -0.01]]}}}, "notes": {"on all the methods": ["Charges from +4 to −4 were calculated, in a supercell of 72 atoms whose images lie 9.7 Å apart. There, at one mean-value k-point, away from Γ, VASP relaxed 85 defect structures with PBEsol, and then, with r²SCAN, the best at each charge that the defect held. A relaxation stops, often at its first step in the second functional, once it is predicted to gain under 4 meV more in the first or 8 meV in the second (16 after its first step), and that gain is counted. One that runs out of steps may have up to 50 meV left. The size correction (after Kumagai and Oba) uses a static permittivity of 9.9. Of the structures in PBEsol, 48 began from random distortions, at charges of +3, +2, +1 and 0, and two of these came to no usable end. Where PBEsol left other forms near the best there, the lowest few were relaxed in r²SCAN too. Last, nine in PBEsol began from the best structure of a nearby charge. That stage found no clearly lower state that is counted.", "Only the nearest neighbours are listed, so longer bonds may be left out.", "Every value leaves out spin–orbit coupling, which in r²SCAN hardly changes the host's gap.", "The host was relaxed with its symmetry kept. On a coarser k-mesh that both codes took, VASP's gap with the supercell's PAW files differs from our DFT code's in HSE06 by +0.004 eV (+0.2%), and in DD-RSH-CAM by +0.025 eV (+1.0%).", "DD-RSH-CAM's share of exact exchange comes from the electronic permittivity in r²SCAN, and wasn't made self-consistent. Fitted to the screening in the random-phase approximation on r²SCAN's bands, its inverse range is 1.45 Å⁻¹.", "The search can still miss a lower structure. In 91 settled defects of a random sample, twelve further random starting structures at each charge that they held lowered the least energy at some Fermi level by over 0.1 eV in 11, in r²SCAN's first supercell. The median of those falls was 0.4 eV (17% of the gap), and the largest 1.9 eV. Counting unstable charges too, 27 of 424 states fell by over 0.1 eV. This record's values include no such further random structures.", "To scale any error here, 0.1 eV is 4.5% of this crystal's gap in HSE06. The tests and other runs of ours that the methods' notes cite mostly used earlier builds of the programs."], "on r²SCAN": ["Aligned by the mean electrostatic potential, HSE06's valence-band top lies 0.49 eV below r²SCAN's, and its conduction-band bottom 0.01 eV above r²SCAN's, whose gap is 1.72 eV with the supercell's settings. Unless it is said below, a deep level stays put while those edges move, so its depth changes by that edge's shift.", "With r²SCAN, VASP also relaxed the states that are stable or nearly so in a larger supercell, of 144 atoms whose images lie 12.7 Å apart, and corrected them likewise. That changed their energies by −0.04 eV at +2, −0.02 eV at +1 and +0.02 eV at 0. The results include those changes, while the structures and the relaxation that follows a capture are the first cell's. Any other charge takes the change of the nearest one that was repeated. Counting from the valence-band top, the first cell alone gave (+2/0) at 0.73 eV.", "The level (+2/0) takes more than one electron at once, but there the charge +1 lies 0.01 eV higher, so near that a negative U isn't shown.", "At a charge of 0, it has 4 Si at 2.17 Å, where C had 4 Si at 1.89 Å. At a charge of +2, with two unpaired electrons and 73% of the atoms' spin on one Ru, it has 3 Si at 2.19 Å and 3 C at 2.38 Å, where C had 4 Si at 1.89 Å (of which 1 Si is now 2.69 Å away), and lies 0.9 Å off the site.", "At a charge of +2 the defect can capture an electron from the conduction-band bottom, which frees 1.46 eV. The atoms then move, by 1.4 amu^½ Å in mass-weighted distance, and give 0.39 eV to phonons, so the emission peaks at 1.08 eV. Of that relaxation, 0.10 eV is the correction for the cell's size, mostly for the ions' polarisation beyond it. The motion and its forces are only those within the cell. By the forces that set off that motion, the phonons' mean energy is 66 meV, and so the Huang–Rhys factor is 5.8. That makes the band 0.38 eV wide at half its height in the cold, and 0.41 eV at 300 K. The two states' parabolas cross 0.76 eV up, which is the classical barrier to capture without light. Any error in HSE06's gap passes into these energies. This capture is at the level (+2/+1), 0.76 eV above the valence-band top and 1.46 eV below the conduction-band bottom. That isn't among the levels above, since the state at a charge of +1 misses being stable by 0.01 eV where it comes nearest. In that state, with one unpaired electron and 74% of the atoms' spin on one Ru, it has 4 Si at 2.16 to 2.63 Å and 3 C at 2.36 to 2.43 Å, where C had 4 Si at 1.89 Å, and lies 0.9 Å off the site. Stiff modes rule the phonons' mean energy, so the Huang–Rhys factor is a lower bound. This isn't the light of a transition within Ru's own d or f shells, which wasn't calculated. In our tests of an earlier version of this method in GaN, emission peaks were 0.15 to 0.9 eV too low, or 4 to 26% of its gap.", "Where Ru has a partly filled d or f shell, its levels are less sure, since r²SCAN misplaces such a shell.", "With the Fermi level at the valence-band top, the formation energy is 5.31 eV at a charge of +4 and 11.38 eV at −2. By these runs those charges are never stable, and in a larger cell the defect may not keep them.", "The supercell's shape and volume were held, and the strain around this Ru reaches its images, so the formation energies may be too high or too low.", "The size correction reaches 2.2 eV in the first supercell, so the energy at a charge of +3 is less sure.", "The chemical potentials rest on energies at 0 K in r²SCAN, by our DFT code, of the elements, the host and any competing phases, each relaxed within its symmetry and searched for lower magnetic states in small cells. Those phases were picked from lists of known and predicted crystals by earlier calculations and learned potentials' estimates, so one may have been missed. Unmeasured cells that seem to be only the host with a little of the guest weren't counted.", "The formation energy depends only on the difference between the two chemical potentials, and other pairs may give the same."], "on HSE06": ["Our DFT code then relaxed the perfect cell and seven of the defect's structures in HSE06, on the same lattice. The perfect cell's atoms hardly moved. The valence-band top is the perfect cell's highest level, moved by HSE06's step from its k-point to the true top, and the gap of 2.2 eV is HSE06's by our DFT code.", "At each structure's end our DFT code searched for a lower electronic state, with the net spin free. The atoms were held in that search, so it can miss a state that is lower only once they have moved. For the states that count it found none more than 0.03 eV lower.", "With r²SCAN, VASP also relaxed the states that are stable or nearly so in a larger supercell, of 144 atoms whose images lie 12.7 Å apart, and corrected them likewise. That changed their energies by −0.04 eV at +2, −0.02 eV at +1 and +0.02 eV at 0. HSE06 wasn't run in that cell, and its energies at those charges are given the same changes. Any other charge takes the change of the nearest one that was repeated.", "As the Fermi level rises through the gap, the defect's charge goes from +2 to +1, then 0. (+2/+1) lies 0.57 eV above the valence-band top and 1.66 eV below the conduction-band bottom. (+1/0) lies 0.87 eV above the valence-band top and 1.35 eV below the conduction-band bottom. No negative state was found to be stable in the gap (though the crossing (0/−1) lies only 0.45 eV inside the conduction band).", "Counting from the valence-band top, the study from r²SCAN's energies, in the same gap, has (+2/0) at 0.75 eV.", "At a charge of 0, it has 4 Si at 2.16 Å, where C had 4 Si at 1.89 Å. At a charge of +1, with one unpaired electron and 67% of the atoms' spin on one Ru, it has 3 Si at 2.15 to 2.19 Å and 3 C at 2.32 to 2.41 Å, where C had 4 Si at 1.89 Å (of which 1 Si is now 2.66 Å away), and lies 1.0 Å off the site. At a charge of +2, with two unpaired electrons and 65% of the atoms' spin on one Ru, it has 4 Si at 2.20 to 2.68 Å and 3 C at 2.37 Å, where C had 4 Si at 1.89 Å, and lies 0.9 Å off the site.", "The defect's own relaxation in HSE06 gained 0.06 eV at +4, 0.04 eV at +3, 0.02 eV at +2, 0.02 eV at +1, 0.01 eV at 0, 0.02 eV at −1 and 0.01 eV at −2.", "At a charge of +1 the defect can capture an electron from the conduction-band bottom, which frees 1.35 eV. The atoms then move, by 10.1 amu^½ Å in mass-weighted distance, and give 0.88 eV to phonons, so the emission peaks at 0.47 eV. Of that relaxation, 0.11 eV is the correction for the cell's size, mostly for the ions' polarisation beyond it. The motion and its forces are only those within the cell. Any error in HSE06's gap passes into these energies. So this capture's relaxation probably includes a step from one well to another, which one pair of parabolas doesn't describe, and no phonon energy, Huang–Rhys factor, barrier or width is given. This isn't the light of a transition within Ru's own d or f shells, which wasn't calculated. By these energies so much of what the capture frees goes to phonons that it would hardly give light, so its peak is only for information. This hybrid's light, as it's calculated here, wasn't checked against measurement.", "Where Ru has a partly filled d or f shell, its levels are less sure, since its starting structures and spins come from semilocal functionals, and a hybrid too can misplace such a shell."], "on DD-RSH-CAM": ["Our DFT code then relaxed the perfect cell and seven of the defect's structures in DD-RSH-CAM, on the same lattice. The perfect cell's atoms hardly moved. The valence-band top is the perfect cell's highest level, moved by DD-RSH-CAM's step from its k-point to the true top, and the gap of 2.4 eV is DD-RSH-CAM's by our DFT code. DD-RSH-CAM's share of exact exchange falls from 100% at short range to 15% at long range, which is the inverse of the crystal's electronic permittivity, and is half way between at 0.3 Å.", "At each structure's end our DFT code searched for a lower electronic state, with the net spin free. The atoms were held in that search, so it can miss a state that is lower only once they have moved. For the states that count it found none more than 0.03 eV lower.", "With r²SCAN, VASP also relaxed the states that are stable or nearly so in a larger supercell, of 144 atoms whose images lie 12.7 Å apart, and corrected them likewise. That changed their energies by −0.04 eV at +2, −0.02 eV at +1 and +0.02 eV at 0. DD-RSH-CAM wasn't run in that cell, and its energies at those charges are given the same changes. Any other charge takes the change of the nearest one that was repeated.", "As the Fermi level rises through the gap, the defect's charge goes from +2 to +1, then 0. (+2/+1) lies 0.82 eV above the valence-band top and 1.62 eV below the conduction-band bottom. (+1/0) lies 0.95 eV above the valence-band top and 1.49 eV below the conduction-band bottom. No negative state was found to be stable in the gap (though the crossing (0/−1) lies only 0.40 eV inside the conduction band).", "Counting from the valence-band top, the study from r²SCAN's energies, in HSE06's gap of 2.2 eV, has (+2/0) at 0.75 eV. That puts (+2/0) 1.47 eV below HSE06's conduction-band bottom.", "At a charge of 0, it has 4 Si at 2.16 Å, where C had 4 Si at 1.89 Å. At a charge of +1, with one unpaired electron and 71% of the atoms' spin on one Ru, it has 3 Si at 2.15 to 2.19 Å and 3 C at 2.34 to 2.44 Å, where C had 4 Si at 1.89 Å (of which 1 Si is now 2.65 Å away), and lies 1.0 Å off the site. At a charge of +2, with two unpaired electrons and 71% of the atoms' spin on one Ru, it has 4 Si at 2.20 to 2.66 Å and 3 C at 2.40 Å, where C had 4 Si at 1.89 Å, and lies 0.9 Å off the site.", "At a charge of −2 it can rearrange, but the best such structure that was found misses being stable by 0.78 eV where it comes nearest: it has 4 Si at 2.20 Å, where C had 4 Si at 1.89 Å, and lies 0.6 Å off the site, and one Si atom has moved 0.9 Å away from the defect's site.", "The defect's own relaxation in DD-RSH-CAM gained 0.06 eV at +4, 0.03 eV at +3, 0.02 eV at +2, 0.02 eV at +1, 0.02 eV at 0, 0.02 eV at −1 and 0.02 eV at −2.", "At a charge of +1 the defect can capture an electron from the conduction-band bottom, which frees 1.49 eV. The atoms then move, by 9.9 amu^½ Å in mass-weighted distance, and give 1.03 eV to phonons, so the emission peaks at 0.47 eV. Of that relaxation, 0.11 eV is the correction for the cell's size, mostly for the ions' polarisation beyond it. The motion and its forces are only those within the cell. Any error in DD-RSH-CAM's gap passes into these energies. So this capture's relaxation probably includes a step from one well to another, which one pair of parabolas doesn't describe, and no phonon energy, Huang–Rhys factor, barrier or width is given. This isn't the light of a transition within Ru's own d or f shells, which wasn't calculated. By these energies so much of what the capture frees goes to phonons that it would hardly give light, so its peak is only for information. This hybrid's light, as it's calculated here, wasn't checked against measurement.", "Where Ru has a partly filled d or f shell, its levels are less sure, since its starting structures and spins come from semilocal functionals, and a hybrid too can misplace such a shell.", "The charge +1 is stable by only 0.07 eV, which is within this method's error, so it may not be stable at all."]}, "run_times": ["HSE06 single point, with a search for lower states, in our DFT code (72 atoms): 85 s on 8 vCPUs (AMD EPYC).", "HSE06 relaxation, with a search for lower states, in our DFT code (72 atoms): 34 s on 8 vCPUs (AMD EPYC).", "HSE06 band edges of the host in our DFT code (2 atoms): 5 s on 16 vCPUs (AMD EPYC).", "HSE06 relaxation, with a search for lower states, in our DFT code, 7 runs (72 atoms): 12 to 26 s each on one H200.", "DD-RSH-CAM single point, with a search for lower states, in our DFT code (72 atoms): 107 s on 8 vCPUs (AMD EPYC).", "DD-RSH-CAM relaxation, with a search for lower states, in our DFT code (72 atoms): 48 s on 8 vCPUs (AMD EPYC).", "DD-RSH-CAM band edges of the host in our DFT code (2 atoms): 7 s on 16 vCPUs (AMD EPYC).", "DD-RSH-CAM relaxation, with a search for lower states, in our DFT code, 7 runs (72 atoms): 20 to 45 s each on one H200.", "HSE06 single point, with a search for lower states, in our DFT code (72 atoms): 8 s on one H200.", "DD-RSH-CAM single point, with a search for lower states, in our DFT code (72 atoms): 16 s on one H200.", "HSE06 single point of a reference in our DFT code, 2 runs (2 to 4 atoms): 16 to 122 s each on 8 vCPUs (AMD EPYC, Intel Xeon).", "r²SCAN single point, with a search for lower states, in our DFT code, 3 runs (72 atoms): 24 to 84 s each on 8 vCPUs (AMD EPYC, Intel Xeon).", "r²SCAN single point of a reference in our DFT code, 2 runs (2 to 4 atoms): 5 to 6 s each on 8 vCPUs (AMD EPYC)."]}